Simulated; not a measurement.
{"formula": "HfBeB", "space_group": "P-6m2", "property": "Bader charges", "method": {"name": "r²SCAN, with Bader's analysis of the density", "program": "our DFT code", "known_error": "In our tests on over 100 crystals, our DFT code's and VASP's mean charges of an element differed by 0.01 e in the median, and by about 0.3 e at most, in perchlorates, where our DFT code's match a calculation with all the electrons."}, "notes": ["A Bader charge is not an oxidation state: in a salt it's usually smaller, and in an alloy it also counts how the atoms share the space.", "Our own script averages the atoms' charges, and gives any maximum of the density on a bond between two like atoms of a non-metal or metalloid to those atoms.", "Electrons between the atoms, as in an electride, count as an atom's unless the density has a maximum there.", "The values leave out spin–orbit coupling."], "structure": {"cell": {"a": 3.371, "c": 3.427}, "sites": [["Hf", "1a", 0, 0, 0], ["Be", "1d", "1/3", "2/3", 0.5], ["B", "1f", "2/3", "1/3", 0.5]], "relaxed_in": "r²SCAN", "starting_structure": "a calculated one from the Alexandria database"}, "values": {"mean_charges_e": {"Hf": 1.66, "Be": 1.23, "B": -2.89}, "mean_basin_volumes_Å3": {"Hf": 12.8, "Be": 3.2, "B": 17.7}}, "ground_state": {"method": "r²SCAN", "program": "our DFT code", "energy_above_hull_meV_per_atom": 8, "magnetic_order": "none"}, "run_times": {"this_property": ["Our DFT code, r²SCAN single point with Bader charges (3 atoms, 7,600 k-points): 23 s on 4 vCPUs (Intel Xeon)."]}}